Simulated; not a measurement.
{"formula": "La3Rh2Au4", "space_group": "C2/m", "property": "relaxed structure and formation energy", "method": {"name": "r²SCAN", "program": "dft", "known_error": "On alloys and other crystals with few anions or none in our tests, it missed measured formation enthalpies by 0.05 eV per atom and volumes by 1.5% on average. Its competing phases and elements may have used any of our builds. Put on one zero, their energies agreed within 0.13 meV per atom in nine of ten, but about one magnetic run in fifty ended in another state."}, "notes": ["The values with spin–orbit coupling rest on a further run, with no atom moved. All the others leave it out.", "The hull is built from a list of measured and predicted phases of these elements, in the same method. Most of those were relaxed by a learned potential and then loosely by DFT, which in a few left the potential's cell as it was.", "In our tests the cohesive energies of 22 transition metals missed by 0.4 eV per atom on average, and a compound carries its elements' errors in proportion.", "The states at the Fermi level are averaged over about 0.1 eV.", "A label such as La1 counts that element's sites, in the structure's order.", "The formation energy is relative to double hcp La, fcc Rh and fcc Au.", "Our list of phases has no other structure of this formula, so none was compared."], "values": {"formation_energy_eV_per_atom": -0.74, "energy_above_hull_meV_per_atom": 94, "cohesive_energy_eV_per_atom": 4.78, "band_gap_eV": 0.0, "states_at_fermi_level_per_eV_per_atom": 0.47, "unenhanced_sommerfeld_coefficient_mJ_per_K2_per_mol_of_atoms": 1.11, "density_g_per_cm3": 11.2, "volume_Å3_per_atom": 23.23, "magnetic_order": "none", "formation_energy_with_spin_orbit_eV_per_atom": -0.745, "band_gap_with_spin_orbit_eV": 0.0, "states_at_fermi_level_with_spin_orbit_per_eV_per_atom": 0.47, "dimensions_of_bonding": 3, "is_polar": false, "nearest_neighbours_Å": {"La–Rh": 2.47, "Rh–Au": 2.7, "La–Au": 3.1}, "neighbours": {"La1": "8 Au (4 at 3.10, 2 at 3.17 and 2 at 3.98 Å), 4 Rh at 3.46 Å and 2 La at 3.86 Å", "La2": "4 Rh (1 at 2.47, 2 at 3.52 and 1 at 3.77 Å), 8 Au at 3.24 to 3.38 Å and 2 La at 3.65 and 3.86 Å", "Rh": "5 La (1 at 2.47, 2 at 3.46 and 2 at 3.52 Å) and 4 Au (1 at 2.70, 2 at 2.76 and 1 at 2.88 Å)", "Au1": "3 Rh (2 at 2.76 and 1 at 2.88 Å), 3 Au (1 at 3.03 and 2 at 3.31 Å) and 6 La (5 at 3.28 to 3.38 and 1 at 3.98 Å)", "Au2": "1 Rh at 2.70 Å, 2 Au at 2.83 Å and 6 La at 3.10 to 3.27 Å"}, "lowest_mixture_of_other_formulas": [{"formula": "LaAu2", "space_group": "P6/mmm", "share_of_atoms": 0.667, "formation_energy_eV_per_atom": -0.885, "structure_is_by_analogy": true}, {"formula": "LaRh2", "space_group": "Fd-3m", "share_of_atoms": 0.333, "formation_energy_eV_per_atom": -0.731, "structure_is_from": "the Materials Project"}], "energy_above_that_mixture_meV_per_atom": 94}, "structure": {"cell": {"a": 10.187, "b": 4.674, "c": 9.411, "beta": 111.04}, "sites": [["La", "2a", 0, 0, 0], ["La", "4i", 0.375, 0, 0.3042], ["Rh", "4i", 0.3879, 0, 0.7098], ["Au", "4i", 0.127, 0, 0.4521], ["Au", "4i", 0.2863, 0, 0.9378]], "relaxed_in": "r²SCAN", "before_relaxation": {"source": "a calculated one from the Alexandria database", "space_group": "C2/m", "cell": {"a": 10.296, "b": 4.641, "c": 9.57, "beta": 112.05}, "sites": [["La", "2a", 0, 0, 0], ["La", "4i", 0.3723, 0, 0.3047], ["Rh", "4i", 0.3872, 0, 0.7152], ["Au", "4i", 0.1261, 0, 0.453], ["Au", "4i", 0.2872, 0, 0.9404]]}}, "notes_on_the_results": {"notes": ["DFT reaches this structure both by itself and after a learned potential has taken the relaxation's first steps. No distortion of lower symmetry was looked for, except any that an order of spins or orbitals brings, so the crystal may be unstable against one.", "No lower state came from starting with parallel or opposed spins."]}, "run_times": {"relaxation_and_ground_state": ["The learned potential PET-MAD, first guess at the structure, which DFT may not use (9 atoms): 13 s on 4 vCPUs (AMD EPYC).", "r²SCAN single point, 4 runs (9 atoms): from 20 s (192 k-points, light settings) to 24 s (64 k-points, spin-polarised) on 4 vCPUs (Intel Xeon), summing to 88 s.", "r²SCAN single point, 9 runs: from 6 s (9 atoms, 192 k-points, spin-polarised, light settings) to 60 s (18 atoms, 96 k-points, spin-polarised, light settings) on 16 vCPUs, summing to 3.7 min.", "r²SCAN relaxation, 2 runs (9 atoms): 9 s (72 k-points, 5 steps) and 26 s (192 k-points, 8 steps) on 16 vCPUs (Intel Xeon).", "r²SCAN single point with band energies (9 atoms, 240 k-points, bands at 298 k-points): 29 s on 16 vCPUs (Intel Xeon).", "r²SCAN single point with density of states (9 atoms, 100 k-points, 800-point k-mesh for the density of states): 28 s on 16 vCPUs (AMD EPYC).", "r²SCAN+SOC single point with density of states (9 atoms, 100 k-points, 800-point k-mesh for the density of states): 69 s on 16 vCPUs (Intel Xeon).", "Together these used 1.8 vCPU-hours."]}}